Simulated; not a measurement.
{"formula": "Sr2UNpS6", "space_group": "P2_1/c", "property": "electric field gradients and quadrupole couplings", "method": {"name": "r²SCAN+rVV10", "program": "dft", "known_error": "In our tests on 74 crystals, none a known magnet or with a U, 83 quadrupole couplings lay typically 10% from the measured ones, but small ones can be far off, and in four salts with nearly degenerate d orbitals Fe's Mössbauer splittings were mostly 1.6 to 3 times too large."}, "notes": ["The gradients are for atoms at rest. Vzz is the tensor's principal value of largest size. A coupling is the size of eQVzz/h, for the isotope's tabulated quadrupole moment Q (Stone, IAEA, INDC(NDS)-0833, 2021). A site's number counts its element's sites in the structure's order.", "Spin–orbit coupling is left out, which can move the gradients at and beside U and Np. In our tests it moved some heavy elements' by next to nothing, and Bi's in Bi₂Se₃ by over half.", "The gradients are those of the magnetic state, whose order, uneven filling of the orbitals or slight distortion can give a site a gradient or an asymmetry that the structure's symmetry forbids. Where it makes a site's atoms differ, the largest is given. An NQR line leaves out the hyperfine field of that order, which would split it.", "The remaining notes are on the crystal's structure and ground state.", "A partly filled 5f shell has several states in r²SCAN, and a calculation can end in one that is up to 0.1 eV per atom above the lowest, with another gap and another ranking of the magnetic orders.", "The ground state's moments on uranium and neptunium are the spins alone, without the orbital moments that spin–orbit coupling brings. The real moments on uranium and neptunium, and their order, may be quite different, or they may vanish.", "r²SCAN puts the filled 5f levels of uranium and neptunium too high and the empty ones too low, so the real gap may be much wider than r²SCAN's.", "r²SCAN+rVV10 can choose the wrong magnetic order, or give one to a crystal that really has none."], "caution": "Some of these results are doubtful; see the notes after them.", "structure": {"cell": {"a": 6.912, "b": 7.464, "c": 12.26, "beta": 124.25}, "sites": [["Sr", "4e", 0.2216, 0.0819, 0.7493], ["U", "2a", 0, 0, 0], ["Np", "2d", 0.5, 0, 0.5], ["S", "4e", 0.1259, 0.1927, 0.4389], ["S", "4e", 0.2516, 0.6934, 0.4381], ["S", "4e", 0.3689, 0.0404, 0.25]], "relaxed_in": "r²SCAN+rVV10", "starting_structure": "a calculated one from the Alexandria database"}, "values": {"sites": {"Sr": {"Vzz_1e21_V_per_m2": -3.76, "asymmetry": 0.52, "isotope": "87Sr", "quadrupole_coupling_size_MHz": 27.7, "highest_NQR_line_MHz": 4.52}, "U": {"Vzz_1e21_V_per_m2": null}, "Np": {"Vzz_1e21_V_per_m2": null}, "S1": {"Vzz_1e21_V_per_m2": 1.64, "asymmetry": 0.53, "Vzz_axis": "at 84° to its shortest bond (to Np)", "isotope": "33S", "quadrupole_coupling_size_MHz": 2.74, "highest_NQR_line_MHz": 1.44}, "S2": {"Vzz_1e21_V_per_m2": -1.58, "asymmetry": 0.99, "isotope": "33S", "quadrupole_coupling_size_MHz": 2.66, "highest_NQR_line_MHz": 1.53}, "S3": {"Vzz_1e21_V_per_m2": -0.76, "asymmetry": 0.55, "Vzz_axis": "at 62° to its shortest bond (to U)", "isotope": "33S", "quadrupole_coupling_size_MHz": 1.28, "highest_NQR_line_MHz": 0.672}}}, "ground_state": {"method": "r²SCAN+rVV10", "program": "dft", "energy_above_hull_meV_per_atom": 39, "magnetic_order": "ferromagnetic"}, "notes_on_the_results": {"notes": ["In 10²¹ V/m², Vzz comes out as −2.63 (asymmetry 0.28) at U and −6.6 (asymmetry 0.55) at Np. That isn't given as a value, since the f shell may be partly filled, and this calculation can't be relied on for which of its orbitals are filled.", "By Löwdin's projections, S1's p orbital along the axis of Vzz holds 1.56 electrons, and the two across it 1.54 each on average; S2's p orbital along the axis of Vzz holds 1.56 electrons, and the two across it 1.54 each on average; S3's p orbital along the axis of Vzz holds 1.58 electrons, and the two across it 1.53 each on average. These counts move charge from anions to cations, so they compare only between sites with like neighbours, and to about 0.03 electron. In our tests an imbalance of under 0.2 electron followed the gradient poorly.", "Where the asymmetry is near 1, Vzz's sign and axis say little."]}, "run_times": {"this_property": ["r²SCAN+rVV10 single point with electric field gradients (20 atoms, 72 k-points, spin-polarised): 8.5 min on 16 vCPUs (Intel Xeon).", "r²SCAN+rVV10 single point (20 atoms, 72 k-points, spin-polarised): 8.2 min on 16 vCPUs (Intel Xeon).", "Together these used 4.4 vCPU-hours."]}}